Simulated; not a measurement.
{"subject": "Diffusion of one Ru adatom on two layers of pseudomorphic Cu on Co(0001)", "series": ["Adatoms on two layers of pseudomorphic Cu on Co(0001), in which the adatom changes", "Ru adatoms on Co(0001), with a pseudomorphic cap beneath them, in which the cap changes"], "substrate": "The cell has Co₄₈Cu₃₂ and one adatom, in 10.06 × 10.06 Å at 60°, and is 24.0 Å high. It was cut from the hcp crystal (a = 2.516 Å in RPBE, and r²SCAN+rVV10's c/a of 1.626), with close-packed rows along x, and its lowest 32 atoms are held. The added element's arrangement is a chosen model, begun on the sites that continue the metal's own stacking, and wasn't compared with others, such as mixed, clustered or misfitted ones. In RPBE the slab's moments of over 0.3 μB are all parallel. The clean slab was relaxed in each semilocal method, also from one random shake, which found nothing lower by over 0.02 eV. No other reconstruction was tried, whatever the real face does.", "method": {"RPBE": "Plane-wave PAW in the DFT code, with a cutoff of 420 eV (the middle of a smooth one), 3 × 3 k-points centred on Γ, Gaussian smearing of 0.15 eV extrapolated to zero, and a dipole correction. Spin is collinear, with a free moment. Each site and saddle is converged to 0.03 eV/Å on DFT's own forces, and each saddle's DFT curvature along its path is negative or nearly zero, unless a doubt says otherwise. Forces had an SCF tolerance of 1e-6 eV an atom, which is looser than the default. Each energy had the default, and the program's search for lower electronic states. In a magnetic slab that search keeps the order of the slab's moments.", "r²SCAN+rVV10": "Converged in the same way at its own lattice constant (-2.1%), with a cutoff of 510 eV. Its points began at RPBE's, and it had no search of its own for other sites or paths.", "search": "The learned potential PET-OMat-S v1.0.0, corrected to this case's 12 RPBE points, proposed the structures. From 6 unlike places it found 1 site and traced 2 paths between sites, and 2 exchanges with one surface atom, of which DFT followed the lowest if it came within about 0.6 eV of the hops. Every energy here is DFT's, but which sites a saddle joins, and the stability of each point in other directions, rest on that corrected potential. An exchange that DFT didn't follow can still end far below the adatom's lowest site.", "left_out": "The energies have no zero-point or thermal part, and no spin–orbit coupling. The cell is neutral, and the surface has no defects but those named."}, "known_errors": ["No measurement on a strained, capped, alloyed or partly covered metal was compared. Against 87 measured barriers on flat faces, mostly of metals, r²SCAN+rVV10's median error is 26% (0.08 eV), more often too high than too low, which misses our mark of 20%. Between cases that share an adatom or a substrate and differ by over 0.1 eV, it has the right order in 169 of 186 pairs, with a mean error of 47% of the mean difference. The measurements have errors too, and those of different laboratories sometimes differ severalfold. On the 67 that all three have, the median errors are 25% in r²SCAN+rVV10, 26% in PBEsol and 19% in RPBE.", "Against 26 measured adsorption energies of metal atoms, nearly all on metals, r²SCAN+rVV10's median error is 26% (0.53 eV; always guessing the measured median gives 15%), and it binds too strongly in 21. That misses our mark of 10%.", "A harder search from other starts, begun on another potential, was made for 24 random cases of this sort. It changed none of 31 barriers by over 0.03 eV, and 2 more had a value in only one of the searches. Rearranged structures are only met by chance, and it met one over 0.1 eV below the usual search's lowest in 1 of those cases. In one its lowest site was 1.6 eV (20%) higher.", "In 15 random cases on flat metals, two more layers with a finer k-mesh and more vacuum changed barriers by a mean of 0.01 eV (2% of their mean size) and at most 0.03 eV, and adsorption energies by a mean of 0.04 eV (1% or less of their mean size) and at most 0.14 eV. In 1 case the larger cell gave no barrier. In one more the two cells' lowest sites were unlike structures, 2.8 eV apart.", "In 11 random cases on flat metals, a wider cell changed barriers by a mean of 0.01 eV (3% of their mean size) and at most 0.07 eV, and adsorption energies by a mean of 0.04 eV (1% of their mean size) and at most 0.11 eV. In one more the two cells' lowest sites were unlike structures, 1.1 eV apart."], "meanings": "An adsorption energy is from the clean slab and the free atom, and is negative where the atom binds. A barrier for hopping is the highest saddle on the lowest route that was found from the adatom's lowest site to a copy of it, less that site's energy. A structure counts as rearranged, and not as a site, if an atom of the slab has left its place, or if the adatom lies over 2 Å below where it would touch the slab from above (by covalent radii).", "energies_eV": {"barrier for hopping, in the easiest direction": {"RPBE": 0.051, "r²SCAN+rVV10": 0.03}, "adsorption energy": {"RPBE": -2.865, "r²SCAN+rVV10": -3.519}}, "rates_per_second": {"about": "At 25, 100, 250 and 400 °C, for crossing one copy of that saddle from the site that its barrier counts from, by transition-state theory with no tunnelling or recrossing. Every method takes RPBE's prefactors, which treat the adatom alone, on a held slab, as a quantum harmonic oscillator. The prefactors haven't been checked against measurements, and an error of 0.1 eV in a barrier changes a rate 49-fold at 25 °C and 5.6-fold at 400 °C.", "hopping, in the easiest direction": {"prefactor": "1.8e12, 1.8e12, 1.8e12, 1.8e12 (from vibrations of 1.5, 3.0 and 4.9 THz at the site, and 2.5 and 4.9 THz across the saddle)", "RPBE": "2.5e11, 3.8e11, 5.9e11, 7.6e11", "r²SCAN+rVV10": "5.7e11, 7.2e11, 9.4e11, 1.1e12"}}, "routes_in_RPBE": {"barrier for hopping, in the easiest direction": "Routes of this height span the whole plane. On the corrected potential one of them has 2 moves, of 1.3 and 1.2 Å, and advances by (-1.3, 2.2) Å."}, "sites_and_saddles_in_RPBE": {"lowest site": {"place": "a bridge", "nearest_neighbours_A": "2 Cu at 2.41, 1 Cu at 2.68, 1 Cu at 2.72", "height_over_the_clean_slab's_outermost_atom_A": 1.87, "most_displaced_atom_of_the_slab": "Cu, by 0.22 Å", "adatom's_Bader_charge_e": 0.0, "adatom's_Hirshfeld_moment_muB_along_the_top_layer's": -2.1, "change_in_the_work_function_eV": -0.48, "atoms_around_the_adatom_A": "Ru 0.00 0.00 0.00; Cu -0.63 1.20 -2.00; Cu 0.72 -1.15 -2.00; Cu -1.80 -1.04 -1.69; Cu 1.86 1.08 -1.66; Cu -3.12 1.11 -1.84; Cu -0.60 -3.26 -1.84; Cu 0.67 3.30 -1.84; Cu 3.19 -1.08 -1.84; Cu 0.66 0.38 -4.08"}, "saddle of the hop": {"energy_over_the_lowest_site_eV": 0.051, "place": "an hcp hollow (above an atom of the second layer)", "nearest_neighbours_A": "1 Cu at 2.42, 1 Cu at 2.46, 1 Cu at 2.47", "height_over_the_clean_slab's_outermost_atom_A": 1.89, "most_displaced_atom_of_the_slab": "Cu, by 0.12 Å", "adatom's_Bader_charge_e": 0.02, "adatom's_Hirshfeld_moment_muB_along_the_top_layer's": -2.17, "change_in_the_work_function_eV": -0.5, "adatom's_rough_share_of_the_motion_along_the_path": 0.72, "atoms_around_the_adatom_A": "Ru 0.00 0.00 0.00; Cu 0.00 -1.38 -1.99; Cu 1.29 0.89 -1.90; Cu -1.29 0.89 -1.90; Cu 2.49 -1.30 -1.80; Cu -2.50 -1.30 -1.80; Cu 0.00 3.04 -1.85; Cu 0.00 0.14 -4.09; Cu 1.26 -3.51 -1.90; Cu -1.27 -3.51 -1.90"}}, "clean_surface": {"work_function_eV": {"RPBE": 4.67, "r²SCAN+rVV10": 4.9}, "top_layer's_d_band_centre_from_the_Fermi_level_eV": {"RPBE": {"Cu": -2.49}}, "largest_Hirshfeld_moment_of_an_atom_muB": {"RPBE": 1.75, "r²SCAN+rVV10": 1.82}}, "free_atom": {"moment_muB": {"RPBE": 4.0, "r²SCAN+rVV10": 4.0}}, "run_times": ["r²SCAN+rVV10 relaxation of a bulk metal in the DFT code (2 atoms): 14 s on 8 vCPUs (AMD EPYC).", "r²SCAN+rVV10 relaxation of a clean slab (80 atoms): 447 s on 16 vCPUs (AMD EPYC).", "RPBE relaxation of a bulk metal in the DFT code (2 atoms): 13 s on 8 vCPUs (AMD EPYC).", "RPBE relaxation of a clean slab, 2 runs (80 atoms): 36 to 217 s each on 16 vCPUs (AMD EPYC).", "search for sites and paths on the learned potential PET-OMat-S v1.0.0 (81 atoms): 239 s on 8 vCPUs (AMD EPYC).", "RPBE single points that steer the search in the DFT code, 3 runs (81 atoms): 139 to 335 s each on 16 vCPUs (AMD EPYC, Intel Xeon).", "search for sites and paths on the learned potential PET-OMat-S v1.0.0, corrected to the DFT points so far, 3 runs (81 atoms): 65 to 177 s each on 8 vCPUs (AMD EPYC).", "RPBE points that settle a minimum, and its search for lower states, in the DFT code (81 atoms): 581 s on 16 vCPUs (Intel Xeon).", "RPBE points that settle a saddle, and its search for lower states, in the DFT code, 2 runs (81 atoms): 732 to 1,053 s each on 16 vCPUs (Intel Xeon).", "RPBE single point of a clean slab, with the search for lower states, in the DFT code (80 atoms): 552 s on 16 vCPUs (Intel Xeon).", "RPBE states of a free atom in the DFT code (1 atoms): 16 s on 8 vCPUs (AMD EPYC).", "RPBE single points for the adatom's vibrations in the DFT code, 2 runs (81 atoms): 475 to 942 s each on 16 vCPUs (AMD EPYC 9755, Intel Xeon 6975P-C).", "r²SCAN+rVV10 single point of a clean slab, with the search for lower states, in the DFT code (80 atoms): 523 s on 16 vCPUs (AMD EPYC).", "r²SCAN+rVV10 states of a free atom in the DFT code (1 atoms): 43 s on 8 vCPUs (AMD EPYC).", "r²SCAN+rVV10 points that settle a minimum, and its search for lower states, in the DFT code (81 atoms): 528 s on 16 vCPUs (Intel Xeon).", "r²SCAN+rVV10 points that settle a saddle, and its search for lower states, in the DFT code, 2 runs (81 atoms): 771 to 1,891 s each on 16 vCPUs (AMD EPYC, Intel Xeon)."]}